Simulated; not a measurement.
{"formula": "BaNpO3", "space_group": "Pm-3m", "property": "magnetic ground state among collinear orders", "method": {"name": "r²SCAN", "program": "dft", "known_error": "On compounds of Ce, Yb and the actinides in our tests, it told rightly whether a magnet has a net moment or is an antiferromagnet in 29 of 41, and gave moments to 30 of 43 that have no magnetic order."}, "notes": ["The moments are spins alone, and a site's is that within a sphere whose radius is about 0.4 of its atom's shortest bond.", "The values with spin–orbit coupling rest on a further run, with no atom moved and the spins started along c. All the others leave it out.", "A real form can lie above another if it is made at high pressure or temperature. DFT can also misrank two forms, as r²SCAN puts rutile above anatase, and hcp Co above bcc.", "A partly filled 5f shell has several states in r²SCAN, and a calculation can end in one that is up to 0.1 eV per atom above the lowest, with another gap and another ranking of the magnetic orders.", "The moments on neptunium are the spins alone, without the orbital moment, which opposes the spin and is usually as large or larger. The real moments on neptunium, and their order, may be quite different, or they may vanish.", "r²SCAN puts the filled 5f levels of neptunium too high and the empty ones too low, so the real gap may be much wider than r²SCAN's, as it was by 1.5 to 2 eV in our tests of three dioxides.", "With spin–orbit coupling a gap in r²SCAN is usually too narrow, so it needn't be nearer the real one than the gap without."], "caution": "Some of these results are doubtful; see the notes after them.", "values": {"magnetic_order": "antiferromagnetic", "kind_of_order_is_decided_in_this_method": false, "net_moment_μB_per_formula_unit": 0.0, "site_moments_μB": {"Np": [2.56, -2.56]}, "with_spin_orbit": {"sizes_of_spin_moments_μB": {"Np": 2.42}}, "without_it_on_the_same_k_points": {"sizes_of_spin_moments_μB": {"Np": 2.56}}, "list_of_orders": [{"order": "parallel spins", "energy_meV_per_magnetic_atom": 0}, {"order": "the ground state's order (spins opposed in 1/3 of the Np–Np pairs at 4.43 Å)", "energy_meV_per_magnetic_atom": 0.3}, {"order": "spins opposed in 2/3 of the Np–Np pairs at 4.43 Å", "energy_meV_per_magnetic_atom": 1.0}, {"order": "spins opposed in all of the Np–Np pairs at 4.43 Å", "energy_meV_per_magnetic_atom": 1.7}]}, "structure": {"cell": {"a": 4.434}, "sites": [["Ba", "1a", 0, 0, 0], ["Np", "1b", 0.5, 0.5, 0.5], ["O", "3c", 0, 0.5, 0.5]], "relaxed_in": "r²SCAN", "starting_structure": "a calculated one from the Materials Project"}, "ground_state": {"method": "r²SCAN", "program": "dft", "energy_above_hull_meV_per_atom": 44}, "notes_on_the_results": {"notes": ["By their coarse meshes of k-points, the list's energies can be several meV off.", "The crystal lies 44 meV per atom above another structure of this formula, one built by analogy with a form of BaPuO₃, in space group Pnma.", "The magnetic order is undecided, since the states that were compared may fill their orbitals differently. The values are for the one that ends lowest. Spins are opposed in 1/3 of the Np–Np pairs at 4.43 Å and in 2/3 at 6.27 Å. The spins form alternating (100) layers, 4.4 Å apart. The pairs that O bridges at over 140° are Np–O–Np at 4.43 Å (180°), 1/3 opposed.", "This is the lowest state found from 17 collinear starts. The list's distances and energies, per Np, are from rougher runs with fewer k-points, on one structure close to the final one. With the full k-points, this state lies 158 meV per Np below parallel spins.", "This order ends lower than in the list, after a relaxation that strains the crystal by up to 1.7%.", "Parallel spins weren't found with it split alike, so the difference between the two isn't a coupling of spins alone."]}}